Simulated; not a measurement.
{"formula": "LiPaAsN", "space_group": "P4/nmm", "property": "effective masses", "method": {"name": "r²SCAN without spin–orbit coupling or phonons, as the bare bands' conductivity masses, averaged over each edge's carriers at 300 K", "program": "The DFT code and BoltzTraP2 26.3.1", "known_error": "We have no test on f bands, whose masses depend strongly on the functional."}, "notes": ["A carrier's mass is the harmonic mean over directions.", "The distance to the next band is the least at one k-point, among the states within 0.1 eV of the edge.", "Spin–orbit coupling splits a degenerate valence top, and can make the holes' density-of-states mass lighter.", "Values are capped at 50 mₑ. A heavier mass is only rough, and the interpolation's noise can make it far too light.", "In reality an actinide's 5f bands are much changed by spin–orbit coupling and by correlation, which are left out, so the figures for any edge that is made of them are only a rough guide.", "The remaining notes are on the crystal's structure and ground state.", "Few compounds of Pa have been made, so a missing competing phase is likelier than usual.", "The ground state's two gaps alone don't show whether spin–orbit coupling has inverted the bands."], "caution": "Some of these results are doubtful; see the notes after them.", "structure": {"origin_choice": 2, "cell": {"a": 3.872, "c": 8.85}, "sites": [["Li", "2a", 0.75, 0.25, 0], ["Pa", "2c", 0.25, 0.25, 0.3634], ["As", "2c", 0.25, 0.25, 0.8082], ["N", "2b", 0.75, 0.25, 0.5]], "relaxed_in": "r²SCAN", "starting_structure": "a calculated one from the Alexandria database"}, "values": {"electron_mass_mₑ": 0.95, "electron_masses_by_direction_mₑ": {"in the ab plane": 0.64, "along c": "over 50"}, "electron_density_of_states_mass_mₑ": 1.5, "effective_density_of_conduction_states_at_300_K_per_cm3": 4.6e+19, "conduction_bottom_at": "Z", "distance_to_the_next_conduction_band_eV": 0.21, "hole_mass_mₑ": 0.32, "hole_masses_by_direction_mₑ": {"in the ab plane": 0.26, "along c": 0.6}, "hole_density_of_states_mass_mₑ": 0.61, "effective_density_of_valence_states_at_300_K_per_cm3": 1.2e+19, "valence_top_at": "Γ", "distance_to_the_next_valence_band_eV": 0.0}, "ground_state": {"method": "r²SCAN", "program": "dft", "energy_above_hull_meV_per_atom": 0, "magnetic_order": "none"}, "notes_on_the_results": {"notes": ["Electrons, whose edge lies at Z: 0.64 mₑ in the ab plane and 64 along c, with a harmonic mean of 0.95. Their density-of-states mass, with all bands and valleys, is 1.49 mₑ. At the edge's own wavevector, the next band lies 0.25 eV higher. Among the states within 0.1 eV of the edge, that vertical distance falls to about 0.21 eV.", "Two bands meet at the valence top, to within 5 meV.", "Spin–orbit coupling may invert these bands, which would make these masses false.", "The remaining notes are on the crystal's structure and ground state.", "In r²SCAN, a gap as narrow as this crystal's is often half the real one, or less."]}, "run_times": {"this_property": ["r²SCAN single point with band energies, 3 runs (8 atoms, 192 k-points): from 15 s (bands at 50 k-points) to 17 s (bands at 71 k-points) on 4 vCPUs (Intel Xeon), summing to 48 s.", "r²SCAN single point with band energies, 3 runs (8 atoms, 192 k-points): from 5 s (bands at 219 k-points) to 10 s (bands at 320 k-points) on 16 vCPUs, summing to 22 s.", "BoltzTraP2, band interpolation and Boltzmann transport (8 atoms, 5 bands, 441 irreducible k-points): 17 s on 4 vCPUs (AMD EPYC).", "Together these used 10 vCPU-minutes."]}}